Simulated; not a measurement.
{"series": "Loss of NCO from M(NCO)(NMe2)3 as a radical, in the gas", "what_changes": "the central atom, M", "about": "These values are gathered from the members' own records, and the series may have further members that aren't given here. A pair of members is compared in the methods that have both. The methods disagree on it if two put it in opposite orders, each by more than any stated margin, and it's otherwise too close to tell if one is within that margin. Signs are counted likewise. A percentage is null where the mean size is within the margin. Agreement between methods doesn't show that they're right.", "quantities": [{"quantity": "the reaction's enthalpy at 298 K, in kJ/mol", "methods_and_checks": [{"for": ["Ti(NCO)(NMe2)3", "Zr(NCO)(NMe2)3", "Hf(NCO)(NMe2)3"], "about": "Single points, in Gaussian bases, on PBE0-D3(BJ) structures, with shared vibrational and spin–orbit terms. CCSD(T) is in a triple-zeta basis, with MP2's correction to quadruple zeta. A member may never have been made. The check that follows covers only the members that are marked as within it. On 30 measured transition metals' bond enthalpies (nearly all to F, Cl or methyl, and none of them to Zr or Hf), ωB97M-V is off by a mean of 18 kJ/mol (4.8%), and passes the marks that were set beforehand."}, {"for": ["Si(NCO)(NMe2)3"], "about": "Single points, in Gaussian bases, on PBE0-D3(BJ) structures, with shared vibrational and spin–orbit terms. CCSD(T) is in a triple-zeta basis, with MP2's correction to quadruple zeta. A member may never have been made. The check that follows covers only the members that are marked as within it. On 36 measured main-group bond enthalpies (nearly all to H, halogens or alkyls, and none of them to Ga or In), ωB97M-V is off by a mean of 10 kJ/mol (3.1%), and passes the marks that were set beforehand."}], "members": [{"member": "Ti(NCO)(NMe2)3", "note": "ωB97M-V's reaction energy is 31 kJ/mol below CCSD(T)'s 508 (both electronic), so the main value is unsure.", "ωB97M-V": 466.1, "PBE0-D3(BJ)": 474.5, "r²SCAN-D4": 487.2, "ωB97M(2)": 495.7, "CCSD(T)": 497.5}, {"member": "Zr(NCO)(NMe2)3", "ωB97M-V": 528.3, "PBE0-D3(BJ)": 518.5, "r²SCAN-D4": 512.3, "ωB97M(2)": 532.6, "CCSD(T)": 526.7}, {"member": "Hf(NCO)(NMe2)3", "ωB97M-V": 552.0, "PBE0-D3(BJ)": 540.7, "r²SCAN-D4": 534.4, "ωB97M(2)": 556.6, "CCSD(T)": 551.7}, {"member": "Si(NCO)(NMe2)3", "ωB97M-V": 536.5, "PBE0-D3(BJ)": 516.9, "r²SCAN-D4": 503.9, "ωB97M(2)": 536.7, "CCSD(T)": 530.2}], "agreement": {"margin": 4.0, "all methods": {"on_each_member's_sign": {"agree": 4, "disagree": 0}, "on_each_pair's_order": {"agree": 5, "disagree": 1}}, "PBE0-D3(BJ) against ωB97M-V": {"on_each_member's_sign": {"agree": 4, "disagree": 0}, "on_each_pair's_order": {"agree": 5, "disagree": 0, "too_close_to_tell": 1}, "mean_difference": -8.07, "mean_absolute_difference_as_percent_of_the_mean_size": 2.4, "mean_absolute_difference_in_changes_between_members_as_percent_of_their_mean_size": 32.2}, "r²SCAN-D4 against ωB97M-V": {"on_each_member's_sign": {"agree": 4, "disagree": 0}, "on_each_pair's_order": {"agree": 5, "disagree": 1}, "mean_difference": -11.3, "mean_absolute_difference_as_percent_of_the_mean_size": 4.2, "mean_absolute_difference_in_changes_between_members_as_percent_of_their_mean_size": 61.2}, "ωB97M(2) against ωB97M-V": {"on_each_member's_sign": {"agree": 4, "disagree": 0}, "on_each_pair's_order": {"agree": 6, "disagree": 0}, "mean_difference": 9.68, "mean_absolute_difference_as_percent_of_the_mean_size": 1.9, "mean_absolute_difference_in_changes_between_members_as_percent_of_their_mean_size": 33.3}, "CCSD(T) against ωB97M-V": {"on_each_member's_sign": {"agree": 4, "disagree": 0}, "on_each_pair's_order": {"agree": 5, "disagree": 0, "too_close_to_tell": 1}, "mean_difference": 5.8, "mean_absolute_difference_as_percent_of_the_mean_size": 1.9, "mean_absolute_difference_in_changes_between_members_as_percent_of_their_mean_size": 43.0}}}, {"quantity": "the length of the bond that breaks, in Å", "methods_and_checks": ["Relaxed in PBE0-D3(BJ), in the DFT code. On 33 measured gas-phase bond lengths, PBE0-D3(BJ) is off by a mean of 0.009 Å (0.5%), and passes the marks that were set beforehand."], "members": [{"member": "Ti(NCO)(NMe2)3", "PBE0-D3(BJ)": 1.958}, {"member": "Zr(NCO)(NMe2)3", "PBE0-D3(BJ)": 2.102}, {"member": "Hf(NCO)(NMe2)3", "PBE0-D3(BJ)": 2.074}, {"member": "Si(NCO)(NMe2)3", "PBE0-D3(BJ)": 1.735}]}]}